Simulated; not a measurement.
{"formula": "Sr2NF", "space_group": "I4_1/amd", "property": "electric field gradients and quadrupole couplings", "method": {"name": "r²SCAN", "program": "dft", "known_error": "In our tests on 74 crystals, 83 quadrupole couplings of various elements lay typically 10% from the measured ones, and within 25% four times in five, though small ones can be far off."}, "notes": ["The gradients are for atoms at rest. Vzz is the tensor's principal value of largest size. A coupling is the size of eQVzz/h, for the isotope's tabulated quadrupole moment Q (Stone, IAEA, INDC(NDS)-0833, 2021).", "The remaining notes are on the crystal's structure and ground state.", "The gap in r²SCAN is typically 20 to 30% too narrow, by our tests."], "structure": {"origin_choice": 2, "cell": {"a": 5.27, "c": 10.903}, "sites": [["Sr", "8e", 0, 0.25, 0.1064], ["N", "4a", 0, 0.75, 0.125], ["F", "4b", 0, 0.25, 0.375]], "relaxed_in": "r²SCAN", "starting_structure": "a calculated one from the Alexandria database"}, "values": {"sites": {"Sr": {"Vzz_1e21_V_per_m2": -13.9, "asymmetry": 0.62, "isotope": "87Sr", "quadrupole_coupling_size_MHz": 102, "highest_NQR_line_MHz": 16.5}, "N": {"Vzz_1e21_V_per_m2": -1.04, "asymmetry": 0.0, "Vzz_axis": "along c (towards a neighbouring Sr)", "isotope": "14N", "quadrupole_coupling_size_MHz": 0.512, "highest_NQR_line_MHz": 0.384}, "F": {"Vzz_1e21_V_per_m2": 0.31, "asymmetry": 0.0}}}, "ground_state": {"method": "r²SCAN", "program": "dft", "energy_above_hull_meV_per_atom": 17, "magnetic_order": "none"}, "notes_on_the_results": {"notes": ["By Löwdin's projections, N's p orbital along the axis of Vzz holds 1.43 electrons, and the two across it 1.40 each on average. These counts move charge from anions to cations, so they compare only between sites with like neighbours, and to about 0.03 electron. In our tests an imbalance of under 0.2 electron followed the gradient poorly.", "The remaining notes are on the crystal's structure and ground state.", "The crystal lies 17 meV per atom above another structure of this formula, one built by analogy in space group R-3m."]}, "run_times": {"this_property": ["r²SCAN single point with electric field gradients (8 atoms, 245 k-points): 3 s on 4 vCPUs (AMD EPYC).", "r²SCAN single point (8 atoms, 245 k-points): 8 s on 4 vCPUs (Intel Xeon).", "Together these used 44 vCPU-seconds."]}}